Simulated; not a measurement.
{"formula": "BaS3", "space_group": "P-42_1m", "property": "phonon spectrum", "method": {"name": "harmonic phonons by finite displacements in r²SCAN+rVV10", "program": "The DFT code for the forces and phonopy 4.13 for the interpolation, with our own scripts for the force constants and sums", "known_error": "In our tests of r²SCAN on insulators without moments, the highest optical frequency at Γ, without any longitudinal shift, was typically 1.3% from the measured one (91 crystals) and the entropy at 298 K 1.2% (62), with nine in ten within about 6 and 4%, but one soft polar mode was 30% too low."}, "notes": ["The force constants are from frozen waves at 7 distinct wavevectors, on a superlattice that is at least 16 Å across.", "The LO–TO splitting is from Born charges and ε∞ found by perturbation theory with r²SCAN.", "The optical frequencies at Γ are without the shift of the longitudinal modes.", "The sums over the modes are given whether or not the crystal survives to each temperature, and leave out anharmonicity and thermal expansion.", "An instability between the calculated wavevectors could be missed, as could a weak one to a uniform strain.", "The Debye temperature is that of a Debye spectrum with the same mean frequency, and can lie far from the usual one, which rests on the sound waves.", "The dispersion's lines are in the reciprocal axes of the conventional cell, and run from Γ up to the wave that doubles the primitive cell. A point with * is interpolated, which is least sure for the lowest branches, and can make a real mode imaginary. At ζ = 0 the longitudinal modes have their shift for that direction.", "The remaining notes are on the crystal's structure and ground state.", "The gap in r²SCAN+rVV10 is typically 20 to 30% too narrow, by our tests."], "caution": "The crystal's structure or ground state is in some doubt; see the notes after the results.", "values": {"has_imaginary_modes": false, "highest_frequency_cm-1": 474, "optical_frequencies_at_gamma_cm-1": [76, 83, 83, 100, 100, 105, 122, 156, 156, 167, 167, 192, 208, 208, 213, 233, 234, 454, 457, 468, 468], "highest_longitudinal_frequency_at_gamma_cm-1": 474, "frequencies_at_zone_boundary_cm-1": {"M": [40, 40, 64, 64, 91, 91, 104, 104, 122, 122, 155, 155, 167, 167, 197, 197, 215, 215, 233, 233, 455, 455, 471, 471], "Z": [52, 52, 67, 67, 90, 105, 105, 122, 132, 144, 144, 144, 164, 164, 187, 204, 207, 207, 230, 233, 461, 466, 468, 468], "X": [57, 57, 64, 64, 79, 79, 104, 104, 113, 113, 157, 157, 163, 163, 199, 199, 217, 217, 235, 235, 455, 455, 471, 471], "R": [63, 63, 68, 68, 105, 105, 118, 118, 125, 125, 150, 150, 155, 155, 198, 198, 207, 207, 231, 231, 462, 462, 468, 468], "A": [66, 66, 69, 69, 100, 100, 112, 112, 128, 128, 151, 151, 158, 158, 199, 199, 208, 208, 230, 230, 463, 463, 467, 467]}, "dispersion_cm-1": {"(ζ, 0, 0)": {"ζ = 0": [0, 0, 0, 76, 83, 83, 100, 105, 118, 122, 156, 162, 167, 179, 192, 208, 213, 219, 233, 234, 454, 457, 468, 474], "ζ = 1/8*": [16, 19, 25, 75, 82, 83, 100, 105, 116, 122, 156, 163, 166, 176, 194, 206, 214, 219, 233, 234, 454, 457, 468, 473], "ζ = 1/4*": [32, 37, 48, 71, 80, 83, 101, 106, 111, 121, 155, 163, 165, 169, 196, 203, 215, 219, 234, 235, 454, 456, 469, 473], "ζ = 3/8*": [46, 52, 66, 66, 75, 83, 102, 106, 109, 118, 155, 162, 164, 164, 197, 200, 216, 218, 235, 235, 454, 456, 470, 472], "ζ = 1/2": [57, 57, 64, 64, 79, 79, 104, 104, 113, 113, 157, 157, 163, 163, 199, 199, 217, 217, 235, 235, 455, 455, 471, 471]}, "(ζ, ζ, 0)": {"ζ = 0": [0, 0, 0, 76, 83, 83, 100, 105, 118, 122, 156, 162, 167, 179, 192, 208, 213, 219, 233, 234, 454, 457, 468, 474], "ζ = 1/8*": [15, 23, 42, 73, 79, 86, 98, 105, 115, 122, 156, 163, 167, 176, 193, 205, 214, 218, 233, 235, 454, 457, 468, 473], "ζ = 1/4*": [28, 43, 64, 71, 78, 92, 94, 107, 110, 121, 155, 162, 166, 170, 194, 201, 216, 216, 233, 235, 454, 456, 469, 472], "ζ = 3/8*": [37, 48, 58, 66, 92, 94, 99, 105, 115, 121, 155, 158, 166, 168, 196, 198, 215, 215, 233, 234, 455, 456, 471, 471], "ζ = 1/2": [40, 40, 64, 64, 91, 91, 104, 104, 122, 122, 155, 155, 167, 167, 197, 197, 215, 215, 233, 233, 455, 455, 471, 471]}, "(0, 0, ζ)": {"ζ = 0": [0, 0, 0, 76, 83, 83, 100, 100, 105, 156, 156, 160, 167, 167, 192, 208, 208, 213, 233, 246, 457, 460, 468, 468], "ζ = 1/8*": [26, 26, 41, 79, 81, 81, 98, 98, 109, 154, 154, 158, 166, 166, 191, 208, 208, 211, 233, 244, 458, 461, 468, 468], "ζ = 1/4*": [48, 48, 73, 73, 79, 85, 98, 98, 119, 149, 149, 155, 165, 165, 189, 207, 207, 208, 232, 240, 460, 463, 468, 468], "ζ = 3/8*": [57, 57, 64, 64, 89, 102, 102, 110, 126, 145, 145, 149, 164, 164, 188, 205, 207, 207, 231, 234, 460, 465, 468, 468], "ζ = 1/2": [52, 52, 67, 67, 90, 105, 105, 122, 132, 144, 144, 144, 164, 164, 187, 204, 207, 207, 230, 233, 461, 466, 468, 468]}}, "density_of_states": {"bin_width_cm-1": 25, "percent_of_modes": [0, 2, 13, 9, 13, 5, 15, 6, 10, 8, 0, 0, 0, 0, 0, 0, 0, 0, 17]}, "mean_frequency_cm-1": 194, "mean_frequency_by_element_cm-1": {"Ba": 84, "S": 231}, "debye_temperature_of_the_mean_frequency_K": 372, "widest_gap_cm-1": 208, "branch_groups": [{"branches": 14, "range_cm-1": [0, 179], "kinetic_energy_percent": {"S": 58, "Ba": 42}}, {"branches": 4, "range_cm-1": [187, 219], "kinetic_energy_percent": {"S": 97}}, {"branches": 2, "range_cm-1": [230, 246], "kinetic_energy_percent": {"S": 99}}, {"branches": 4, "range_cm-1": [454, 474], "kinetic_energy_percent": {"S": 100}}], "zero_point_energy_meV_per_atom": 36.1, "vibrational_free_energy_meV_per_atom": {"50 K": 35, "100 K": 31, "200 K": 12, "298 K": -18, "600 K": -150, "1000 K": -384}, "vibrational_entropy_J_per_K_mol_atoms": {"50 K": 4.1, "100 K": 12.0, "200 K": 24.5, "298 K": 33.2, "600 K": 49.7, "1000 K": 62.2}, "isochoric_heat_capacity_J_per_K_mol_atoms": {"50 K": 7.7, "100 K": 15.0, "200 K": 20.7, "298 K": 22.7, "600 K": 24.3, "1000 K": 24.7}, "isochoric_specific_heat_at_298_K_J_per_g_K": 0.388, "mean_on_site_force_constant_N_per_m": {"Ba": 67, "S": 134}, "rms_displacement_along_one_axis_at_298_K_Å": {"Ba": 0.108, "S": 0.108}, "rms_displacement_along_one_axis_at_0_K_Å": {"Ba": 0.041, "S": 0.056}, "rms_displacement_by_axis_at_298_K_Å": {"Ba": {"c": 0.096, "perpendicular to c": 0.113}, "S": {"c": 0.115, "perpendicular to c": 0.105}}}, "structure": {"cell": {"a": 6.874, "c": 4.16}, "sites": [["Ba", "2a", 0, 0, 0], ["S", "2c", 0, 0.5, 0.2069], ["S", "4e", 0.1797, 0.6797, 0.4775]], "relaxed_in": "r²SCAN+rVV10", "starting_structure": "a calculated one from the Materials Project"}, "ground_state": {"method": "r²SCAN+rVV10", "program": "dft", "energy_above_hull_meV_per_atom": 0, "magnetic_order": "none"}, "notes_on_the_results": {"notes": ["The zone's boundary is listed only where a wave doubles the cell. The softest mode there has 89% of its kinetic energy on Ba and 11% on S, and moves the atoms mostly perpendicular to c. Ba moves furthest.", "The remaining notes are on the crystal's structure and ground state.", "Learned potentials relaxed some other structures of this formula and put them higher, and DFT didn't calculate them, so one may still be lower."]}, "run_times": {"this_property": ["r²SCAN+rVV10 single point, 9 runs (8 atoms, 128 k-points): 16 to 22 s each on 4 vCPUs (AMD EPYC), summing to 3.0 min.", "r²SCAN+rVV10 single point, 38 runs: from 8 s (16 atoms, 4×4×4 k-mesh) to 36 s (32 atoms, 32 k-points) on 16 vCPUs (AMD EPYC), summing to 9.3 min.", "r²SCAN DFPT permittivity and Born charges with their ground state (8 atoms, 72 k-points, further k-points of its own for the field's response): 54 s on 4 vCPUs (Intel Xeon).", "phonopy, phonon spectrum and thermal properties from given force constants (8 atoms): 3 s on 4 vCPUs (AMD EPYC).", "phonopy, phonon density of states from given force constants (8 atoms): 2 s on 4 vCPUs (AMD EPYC).", "phonopy, phonon dispersion from given force constants (8 atoms): 3 s on 4 vCPUs (AMD EPYC).", "Together these used 2.8 vCPU-hours."]}}